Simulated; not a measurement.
{"formula": "Cu2NiInS4", "space_group": "I-42m", "property": "plasma frequency and Fermi velocity", "method": {"name": "r²SCAN", "program": "The DFT code and BoltzTraP2 26.3.1", "known_error": "In our tests on 28 metals, its plasma frequencies missed the measured ones by 13% in the median and were mostly too high, most of all in the magnets Fe and FeSn, at 1.7 and 2.6 times the measured."}, "notes": ["BoltzTraP2 interpolated the bands from 175 irreducible k-points. The sums over the Fermi surface are at 300 K, without spin–orbit coupling. The plasma frequency is Drude's, unscreened. All electrons are taken to have one mean free path λ, which isn't calculated. Correlations that make electrons heavier are left out.", "These are the figures of the magnetic order that is given, and can change much with that order.", "The remaining notes are on the crystal's structure and ground state.", "Without a U, r²SCAN can turn an insulating sulfide or selenide with moments into a metal, as r²SCAN did GaV₄S₈ in our tests, though most such metals had no gap in HSE06 either.", "r²SCAN can give a metal moments that are too large, or that the real one lacks, and can choose the wrong order."], "caution": "Some of these results are doubtful; see the notes after them.", "values": {"plasma_frequency_eV": 1.14, "rms_fermi_velocity_1e5_m_per_s": 2.05, "resistivity_times_mean_free_path_1e-16_ohm_m2": 85.0, "lowest_plasma_frequency_eV": 1.05, "highest_plasma_frequency_eV": 1.18, "resistivity_times_mean_free_path_along_best_axis_1e-16_ohm_m2": 79.2, "resistivity_times_mean_free_path_along_worst_axis_1e-16_ohm_m2": 99.7}, "structure": {"cell": {"a": 5.369, "c": 10.554}, "sites": [["Cu", "4d", 0, 0.5, 0.25], ["Ni", "2a", 0, 0, 0], ["In", "2b", 0, 0, 0.5], ["S", "8i", 0.2281, 0.2281, 0.1321]], "relaxed_in": "r²SCAN", "starting_structure": "a calculated one from the Alexandria database"}, "ground_state": {"method": "r²SCAN", "program": "dft", "energy_above_hull_meV_per_atom": 23, "magnetic_order": "antiferromagnetic"}, "notes_on_the_results": {"notes": ["The plasma frequency is 1.18 eV in the ab plane and 1.05 along c, with a root mean square of 1.14. On their own k-mesh, these sums have 0.23 states per eV and atom at the Fermi level.", "The resistivity times λ is 79.2 × 10⁻¹⁶ Ω m² in the ab plane and 99.7 along c, with a harmonic mean of 85.0.", "In this method it has few carriers, whose number rests on a slight overlap of the bands, so these figures are only rough.", "The remaining notes are on the crystal's structure and ground state.", "The Ni ions lie on a symmetry axis and, by a rough count from the net moment, may have their d level partly filled. Uniform strains that split it led to no clearly lower state, but no run started from a Jahn–Teller distortion that alternates from ion to ion. So r²SCAN could have missed a gap that needs such a distortion, or an order of the orbitals or charges."]}, "run_times": {"this_property": ["r²SCAN single point with band energies, 5 runs (16 atoms, 294 k-points, spin-polarised): from 27 s (bands at 32 k-points) to 2.3 min (bands at 320 k-points) on 16 vCPUs (AMD EPYC), summing to 6.2 min.", "BoltzTraP2, band interpolation and Boltzmann transport, 3 runs (16 atoms, 18 bands): from 3 s (32 irreducible k-points) to 3 s (175 irreducible k-points) on 4 vCPUs (Intel Xeon), summing to 9 s.", "Together these used 1.7 vCPU-hours."]}}